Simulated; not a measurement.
{"formula": "LiSr2NH2", "space_group": "Pnma", "property": "surface energy and band edges", "of": {"face": "(0 0 1)", "termination": "H (out of LiH), with Li (out of LiH) at 0.67 Å and Sr at 2.46 Å beneath it as cut"}, "method": {"name": "r²SCAN on a slab, with HSE06 for the band edges that are marked so", "program": "dft", "known_error": "In our tests on ten faces, ionisation energies were on average 0.4 eV off in HSE06 and 0.8 in r²SCAN, and up to 1.1 and 1.7 too low (MgO), and seven faces' affinities 0.3 and 0.4 eV off on average, and up to 0.9 and 1.2; the surface energy is untested."}, "notes": ["The band edges are the crystal's own, and leave out the face's states in the gap.", "The cut isn't flat, but goes round some atoms.", "The cut breaks 14.6 Sr–H (2.73 Å) bonds per nm², for the two new faces together.", "The slab is bare and stoichiometric. A learned potential (PET-OMat) chose its cut and starting positions, from which r²SCAN relaxed it, with its middle held. A reconstruction may have been missed.", "The remaining notes are on the crystal's structure and ground state.", "The gap in r²SCAN is typically 20 to 30% too narrow, by our tests."], "structure": {"cell": {"a": 7.23, "b": 3.797, "c": 14.646}, "sites": [["Li", "4c", 0.1199, 0.25, 0.2264], ["Sr", "4c", 0.1181, 0.25, 0.916], ["Sr", "4c", 0.1403, 0.25, 0.6043], ["N", "4c", 0.1278, 0.25, 0.0951], ["H", "4c", 0.1149, 0.25, 0.4308], ["H", "4c", 0.3575, 0.25, 0.7722]], "relaxed_in": "r²SCAN", "starting_structure": "a calculated one from the Materials Project", "slab": {"atoms": 48, "thickness_A": 29.3, "surface_cell": {"a": 3.8, "b": 7.23, "gamma": 90.0}}}, "values": {"surface_energy_J_per_m2": 0.38, "ionisation_energy_eV": 4.01, "electron_affinity_eV": 2.21, "ionisation_energy_hse06_eV": 4.49, "electron_affinity_hse06_eV": 2.11, "gap_at_face_eV": 1.65, "filled_surface_states_above_valence_top_eV": 0.15, "tensile_surface_stress_averaged_over_directions_N_per_m": -0.3, "outer_atoms_move_out_from_slab_middle_A": {"H": -0.35}}, "ground_state": {"method": "r²SCAN", "program": "dft", "energy_above_hull_meV_per_atom": 46, "magnetic_order": "none"}, "run_times": {"this_property": ["The learned potential PET-OMat, first guess at the structure, which DFT may not use (24 atoms): 11 s on 4 vCPUs (AMD EPYC).", "The learned potential PET-OMat, screening and relaxations of candidate slabs, 3 runs (at most 128 atoms): from 56 s (1 face) to 6.4 min (15 faces) on 16 vCPUs (Intel Xeon), summing to 9.0 min.", "r²SCAN relaxation in a fixed cell, 5 runs (cell with vacuum): from 18 s (48 atoms, 10 k-points, 6 steps) to 51 s (72 atoms, 5 k-points, 7 steps) on 16 vCPUs, summing to 2.7 min.", "r²SCAN single point, 6 runs: from 11 s (24 atoms, 36 k-points) to 19 s (24 atoms, 18 k-points, cell with vacuum) on 4 vCPUs (AMD EPYC), summing to 87 s.", "r²SCAN single point, 4 runs (cell with vacuum): from 23 s (48 atoms, 12 k-points) to 47 s (72 atoms, 12 k-points) on 16 vCPUs (Intel Xeon), summing to 2.5 min.", "r²SCAN single point with band energies, 2 runs (cell with vacuum): 67 s (48 atoms, 18 k-points, bands at 26 k-points) and 88 s (72 atoms, 12 k-points, bands at 21 k-points) on 16 vCPUs (Intel Xeon).", "r²SCAN single point with band energies, 2 runs (24 atoms, 24 k-points, bands at 1 k-point): 11 s each on 4 vCPUs (AMD EPYC).", "HSE06 single point with band energies (24 atoms, 24 k-points, bands at 3 k-points): 15 s on 16 vCPUs (AMD EPYC).", "HSE06 single point, 2 runs (cell with vacuum): 31 s (24 atoms, 8 k-points) and 81 s (48 atoms, 4 k-points) on 16 vCPUs.", "Together these used 5.2 vCPU-hours.", "These runs were for 3 cuts of its faces together."]}}